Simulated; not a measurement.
{"formula": "Ba2Cu5F14", "space_group": "C2/c", "property": "infrared spectrum", "method": {"name": "r²SCAN, from the harmonic vibrations at Γ and the Born charges, with those charges from Berry phases, and with the electronic permittivity in HSE06", "program": "dft", "known_error": "In our tests of r²SCAN on 200 measured infrared and Raman lines of 41 crystals, half of the frequencies were within 1.6% and nine in ten within 7%, soft ones worst, but no intensity was compared with a measurement; none of those tests was on a magnet."}, "notes": ["In our tests HSE06's electronic permittivity was 5% below the measured one in MnO, and 7 to 25% below PBEsol+U's in four oxides.", "By symmetry, the optical modes are 31Ag + 32Bg, seen in Raman spectra alone; and 30Au + 30Bu, seen in infrared spectra alone.", "Only a few kinds of bond are examined in naming a mode's motion, so it may also stretch others.", "The lines are at their harmonic, transverse frequencies, and a negative one is imaginary. Stability away from Γ wasn't calculated. Intensities are areas, averaged over directions and for a mole of the formula as it's written. A relative one has the largest as 100, and is null where symmetry forbids the line. Brackets give the direction of the field that is absorbed. Only the main shares of the kinetic energy are given.", "The remaining notes are on the crystal's structure and ground state.", "r²SCAN can choose the wrong magnetic order, or give one to a crystal that really has none."], "caution": "Some of these results are doubtful; see the notes after them.", "values": {"infrared_active_lines": 60, "strongest_line_cm-1": 455, "its_intensity_km_per_mol": 489, "total_intensity_km_per_mol": 4303, "highest_polar_longitudinal_frequency_cm-1": 578, "lines": [{"frequency_cm-1": -13, "symmetry": "Bu (⊥ b)", "relative_intensity": 2, "raman_active": false, "kinetic_energy": "F 78%, Cu 21%"}, {"frequency_cm-1": 27, "symmetry": "Bg", "relative_intensity": null, "raman_active": true, "kinetic_energy": "F 69%, Cu 25%"}, {"frequency_cm-1": 45, "symmetry": "Au (∥ b)", "relative_intensity": 0, "raman_active": false, "kinetic_energy": "Ba 40%, F 33%, Cu 27%"}, {"frequency_cm-1": 48, "symmetry": "Bg", "relative_intensity": null, "raman_active": true, "kinetic_energy": "Ba 65%, F 23%"}, {"frequency_cm-1": 59, "symmetry": "Ag", "relative_intensity": null, "raman_active": true, "kinetic_energy": "Ba 69%, F 25%"}, {"frequency_cm-1": 72, "symmetry": "Bg", "relative_intensity": null, "raman_active": true, "kinetic_energy": "Ba 52%, Cu 26%, F 22%"}, {"frequency_cm-1": 72, "symmetry": "Au (∥ b)", "relative_intensity": 0, "raman_active": false, "kinetic_energy": "Ba 66%, Cu 21%"}, {"frequency_cm-1": 74, "symmetry": "Ag", "relative_intensity": null, "raman_active": true, "kinetic_energy": "Ba 63%, F 27%"}, {"frequency_cm-1": 74, "symmetry": "Bu (⊥ b)", "relative_intensity": 5, "raman_active": false, "kinetic_energy": "Ba 41%, F 34%, Cu 26%"}, {"frequency_cm-1": 76, "symmetry": "Bu (⊥ b)", "relative_intensity": 9, "raman_active": false, "kinetic_energy": "Ba 53%, F 34%"}, {"frequency_cm-1": 78, "symmetry": "Au (∥ b)", "relative_intensity": 12, "raman_active": false, "kinetic_energy": "Ba 48%, F 29%, Cu 23%"}, {"frequency_cm-1": 80, "symmetry": "Ag", "relative_intensity": null, "raman_active": true, "kinetic_energy": "Ba 80%"}, {"frequency_cm-1": 86, "symmetry": "Ag", "relative_intensity": null, "raman_active": true, "kinetic_energy": "Cu 61%, F 32%"}, {"frequency_cm-1": 86, "symmetry": "Bg", "relative_intensity": null, "raman_active": true, "kinetic_energy": "Ba 53%, F 28%, Cu 19%"}, {"frequency_cm-1": 93, "symmetry": "Ag", "relative_intensity": null, "raman_active": true, "kinetic_energy": "Cu 46%, F 31%, Ba 22%"}, {"frequency_cm-1": 99, "symmetry": "Bu (⊥ b)", "relative_intensity": 11, "raman_active": false, "kinetic_energy": "Ba 50%, Cu 32%, F 18%"}, {"frequency_cm-1": 101, "symmetry": "Au (∥ b)", "relative_intensity": 0, "raman_active": false, "kinetic_energy": "Ba 51%, Cu 30%, F 18%"}, {"frequency_cm-1": 102, "symmetry": "Bg", "relative_intensity": null, "raman_active": true, "kinetic_energy": "F 37%, Ba 32%, Cu 31%"}, {"frequency_cm-1": 105, "symmetry": "Ag", "relative_intensity": null, "raman_active": true, "kinetic_energy": "F 54%, Cu 33%"}, {"frequency_cm-1": 106, "symmetry": "Bu (⊥ b)", "relative_intensity": 8, "raman_active": false, "kinetic_energy": "F 49%, Ba 28%, Cu 23%"}, {"frequency_cm-1": 111, "symmetry": "Bg", "relative_intensity": null, "raman_active": true, "kinetic_energy": "Cu 35%, F 34%, Ba 31%"}, {"frequency_cm-1": 111, "symmetry": "Au (∥ b)", "relative_intensity": 0, "raman_active": false, "kinetic_energy": "Cu 59%, F 39%"}, {"frequency_cm-1": 113, "symmetry": "Bg", "relative_intensity": null, "raman_active": true, "kinetic_energy": "Cu 68%, F 24%"}, {"frequency_cm-1": 115, "symmetry": "Au (∥ b)", "relative_intensity": 2, "raman_active": false, "kinetic_energy": "Cu 44%, F 38%, Ba 18%"}, {"frequency_cm-1": 118, "symmetry": "Ag", "relative_intensity": null, "raman_active": true, "kinetic_energy": "Cu 55%, F 41%"}, {"frequency_cm-1": 122, "symmetry": "Bu (⊥ b)", "relative_intensity": 22, "raman_active": false, "kinetic_energy": "F 49%, Cu 34%, Ba 17%"}, {"frequency_cm-1": 128, "symmetry": "Bg", "relative_intensity": null, "raman_active": true, "kinetic_energy": "F 68%, Cu 30%"}, {"frequency_cm-1": 130, "symmetry": "Au (∥ b)", "relative_intensity": 0, "raman_active": false, "kinetic_energy": "F 55%, Cu 44%"}, {"frequency_cm-1": 130, "symmetry": "Bu (⊥ b)", "relative_intensity": 5, "raman_active": false, "kinetic_energy": "Cu 53%, F 47%"}, {"frequency_cm-1": 131, "symmetry": "Bg", "relative_intensity": null, "raman_active": true, "kinetic_energy": "F 58%, Cu 40%"}, {"frequency_cm-1": 138, "symmetry": "Bg", "relative_intensity": null, "raman_active": true, "kinetic_energy": "F 45%, Cu 43%"}, {"frequency_cm-1": 139, "symmetry": "Bu (⊥ b)", "relative_intensity": 6, "raman_active": false, "kinetic_energy": "F 51%, Cu 45%"}, {"frequency_cm-1": 139, "symmetry": "Bu (⊥ b)", "relative_intensity": 8, "raman_active": false, "kinetic_energy": "F 48%, Cu 35%, Ba 17%"}, {"frequency_cm-1": 139, "symmetry": "Ag", "relative_intensity": null, "raman_active": true, "kinetic_energy": "F 58%, Cu 30%"}, {"frequency_cm-1": 146, "symmetry": "Au (∥ b)", "relative_intensity": 13, "raman_active": false, "kinetic_energy": "F 59%, Cu 36%"}, {"frequency_cm-1": 148, "symmetry": "Au (∥ b)", "relative_intensity": 0, "raman_active": false, "kinetic_energy": "F 73%, Cu 20%"}, {"frequency_cm-1": 152, "symmetry": "Ag", "relative_intensity": null, "raman_active": true, "kinetic_energy": "Cu 65%, F 27%"}, {"frequency_cm-1": 152, "symmetry": "Bu (⊥ b)", "relative_intensity": 17, "raman_active": false, "kinetic_energy": "Cu 48%, F 46%"}, {"frequency_cm-1": 154, "symmetry": "Bg", "relative_intensity": null, "raman_active": true, "kinetic_energy": "F 51%, Cu 39%"}, {"frequency_cm-1": 155, "symmetry": "Ag", "relative_intensity": null, "raman_active": true, "kinetic_energy": "F 49%, Cu 48%"}, {"frequency_cm-1": 158, "symmetry": "Au (∥ b)", "relative_intensity": 7, "raman_active": false, "kinetic_energy": "F 73%, Cu 16%"}, {"frequency_cm-1": 158, "symmetry": "Bg", "relative_intensity": null, "raman_active": true, "kinetic_energy": "F 62%, Cu 36%"}, {"frequency_cm-1": 164, "symmetry": "Bu (⊥ b)", "relative_intensity": 18, "raman_active": false, "kinetic_energy": "F 59%, Cu 38%"}, {"frequency_cm-1": 166, "symmetry": "Ag", "relative_intensity": null, "raman_active": true, "kinetic_energy": "F 58%, Cu 35%"}, {"frequency_cm-1": 166, "symmetry": "Bg", "relative_intensity": null, "raman_active": true, "kinetic_energy": "F 47%, Cu 43%"}, {"frequency_cm-1": 168, "symmetry": "Bu (⊥ b)", "relative_intensity": 33, "raman_active": false, "kinetic_energy": "F 79%, Cu 20%"}, {"frequency_cm-1": 169, "symmetry": "Au (∥ b)", "relative_intensity": 26, "raman_active": false, "kinetic_energy": "F 50%, Cu 48%"}, {"frequency_cm-1": 169, "symmetry": "Ag", "relative_intensity": null, "raman_active": true, "kinetic_energy": "F 74%, Cu 23%"}, {"frequency_cm-1": 173, "symmetry": "Au (∥ b)", "relative_intensity": 0, "raman_active": false, "kinetic_energy": "F 62%, Cu 32%"}, {"frequency_cm-1": 183, "symmetry": "Ag", "relative_intensity": null, "raman_active": true, "kinetic_energy": "F 86%"}, {"frequency_cm-1": 183, "symmetry": "Bg", "relative_intensity": null, "raman_active": true, "kinetic_energy": "F 71%, Cu 29%"}, {"frequency_cm-1": 183, "symmetry": "Bu (⊥ b)", "relative_intensity": 19, "raman_active": false, "kinetic_energy": "F 80%, Cu 15%"}, {"frequency_cm-1": 188, "symmetry": "Au (∥ b)", "relative_intensity": 2, "raman_active": false, "kinetic_energy": "F 87%"}, {"frequency_cm-1": 192, "symmetry": "Bg", "relative_intensity": null, "raman_active": true, "kinetic_energy": "F 71%, Cu 24%"}, {"frequency_cm-1": 196, "symmetry": "Ag", "relative_intensity": null, "raman_active": true, "kinetic_energy": "F 87%"}, {"frequency_cm-1": 202, "symmetry": "Bg", "relative_intensity": null, "raman_active": true, "kinetic_energy": "F 88%"}, {"frequency_cm-1": 202, "symmetry": "Bu (⊥ b)", "relative_intensity": 5, "raman_active": false, "kinetic_energy": "F 77%, Cu 21%"}, {"frequency_cm-1": 206, "symmetry": "Ag", "relative_intensity": null, "raman_active": true, "kinetic_energy": "F 94%"}, {"frequency_cm-1": 207, "symmetry": "Au (∥ b)", "relative_intensity": 14, "raman_active": false, "kinetic_energy": "F 90%"}, {"frequency_cm-1": 211, "symmetry": "Bu (⊥ b)", "relative_intensity": 6, "raman_active": false, "kinetic_energy": "F 85%"}, {"frequency_cm-1": 220, "symmetry": "Bu (⊥ b)", "relative_intensity": 4, "raman_active": false, "kinetic_energy": "F 71%, Cu 28%"}, {"frequency_cm-1": 221, "symmetry": "Au (∥ b)", "relative_intensity": 4, "raman_active": false, "kinetic_energy": "F 84%, Cu 16%"}, {"frequency_cm-1": 228, "symmetry": "Ag", "relative_intensity": null, "raman_active": true, "kinetic_energy": "F 81%, Cu 18%"}, {"frequency_cm-1": 228, "symmetry": "Au (∥ b)", "relative_intensity": 28, "raman_active": false, "kinetic_energy": "F 83%, Cu 16%"}, {"frequency_cm-1": 229, "symmetry": "Ag", "relative_intensity": null, "raman_active": true, "kinetic_energy": "F 81%, Cu 18%"}, {"frequency_cm-1": 235, "symmetry": "Bg", "relative_intensity": null, "raman_active": true, "kinetic_energy": "F 86%"}, {"frequency_cm-1": 239, "symmetry": "Bg", "relative_intensity": null, "raman_active": true, "kinetic_energy": "F 84%"}, {"frequency_cm-1": 241, "symmetry": "Bu (⊥ b)", "relative_intensity": 25, "raman_active": false, "kinetic_energy": "F 84%, Cu 16%"}, {"frequency_cm-1": 246, "symmetry": "Bg", "relative_intensity": null, "raman_active": true, "kinetic_energy": "F 85%"}, {"frequency_cm-1": 249, "symmetry": "Au (∥ b)", "relative_intensity": 1, "raman_active": false, "kinetic_energy": "F 91%"}, {"frequency_cm-1": 252, "symmetry": "Bu (⊥ b)", "relative_intensity": 17, "raman_active": false, "kinetic_energy": "F 85%, Cu 15%"}, {"frequency_cm-1": 257, "symmetry": "Bu (⊥ b)", "relative_intensity": 13, "raman_active": false, "kinetic_energy": "F 78%, Cu 21%"}, {"frequency_cm-1": 258, "symmetry": "Bg", "relative_intensity": null, "raman_active": true, "kinetic_energy": "F 92%"}, {"frequency_cm-1": 263, "symmetry": "Au (∥ b)", "relative_intensity": 5, "raman_active": false, "kinetic_energy": "F 70%, Cu 29%"}, {"frequency_cm-1": 264, "symmetry": "Ag", "relative_intensity": null, "raman_active": true, "kinetic_energy": "F 77%, Cu 22%"}, {"frequency_cm-1": 266, "symmetry": "Bg", "relative_intensity": null, "raman_active": true, "kinetic_energy": "F 81%, Cu 16%"}, {"frequency_cm-1": 267, "symmetry": "Ag", "relative_intensity": null, "raman_active": true, "kinetic_energy": "F 81%, Cu 17%"}, {"frequency_cm-1": 274, "symmetry": "Au (∥ b)", "relative_intensity": 1, "raman_active": false, "kinetic_energy": "F 91%"}, {"frequency_cm-1": 278, "symmetry": "Bu (⊥ b)", "relative_intensity": 22, "raman_active": false, "kinetic_energy": "F 95%"}, {"frequency_cm-1": 279, "symmetry": "Ag", "relative_intensity": null, "raman_active": true, "kinetic_energy": "F 92%"}, {"frequency_cm-1": 279, "symmetry": "Bg", "relative_intensity": null, "raman_active": true, "kinetic_energy": "F 86%"}, {"frequency_cm-1": 288, "symmetry": "Ag", "relative_intensity": null, "raman_active": true, "kinetic_energy": "F 88%"}, {"frequency_cm-1": 290, "symmetry": "Au (∥ b)", "relative_intensity": 0, "raman_active": false, "kinetic_energy": "F 91%"}, {"frequency_cm-1": 292, "symmetry": "Bu (⊥ b)", "relative_intensity": 6, "raman_active": false, "kinetic_energy": "F 84%, Cu 16%"}, {"frequency_cm-1": 294, "symmetry": "Au (∥ b)", "relative_intensity": 1, "raman_active": false, "kinetic_energy": "F 90%"}, {"frequency_cm-1": 300, "symmetry": "Ag", "relative_intensity": null, "raman_active": true, "kinetic_energy": "F 88%"}, {"frequency_cm-1": 300, "symmetry": "Bg", "relative_intensity": null, "raman_active": true, "kinetic_energy": "F 86%"}, {"frequency_cm-1": 306, "symmetry": "Au (∥ b)", "relative_intensity": 0, "raman_active": false, "kinetic_energy": "F 84%, Cu 15%"}, {"frequency_cm-1": 307, "symmetry": "Ag", "relative_intensity": null, "raman_active": true, "kinetic_energy": "F 91%"}, {"frequency_cm-1": 310, "symmetry": "Bu (⊥ b)", "relative_intensity": 32, "raman_active": false, "kinetic_energy": "F 89%"}, {"frequency_cm-1": 326, "symmetry": "Bg", "relative_intensity": null, "raman_active": true, "kinetic_energy": "F 85%"}, {"frequency_cm-1": 330, "symmetry": "Bg", "relative_intensity": null, "raman_active": true, "kinetic_energy": "F 83%, Cu 17%"}, {"frequency_cm-1": 332, "symmetry": "Ag", "relative_intensity": null, "raman_active": true, "kinetic_energy": "F 88%", "motion": "stretches Cu–F"}, {"frequency_cm-1": 335, "symmetry": "Au (∥ b)", "relative_intensity": 18, "raman_active": false, "kinetic_energy": "F 91%"}, {"frequency_cm-1": 335, "symmetry": "Bu (⊥ b)", "relative_intensity": 1, "raman_active": false, "kinetic_energy": "F 89%", "motion": "stretches Cu–F"}, {"frequency_cm-1": 361, "symmetry": "Ag", "relative_intensity": null, "raman_active": true, "kinetic_energy": "F 89%", "motion": "stretches Cu–F"}, {"frequency_cm-1": 373, "symmetry": "Au (∥ b)", "relative_intensity": 5, "raman_active": false, "kinetic_energy": "F 87%", "motion": "stretches Cu–F"}, {"frequency_cm-1": 376, "symmetry": "Bu (⊥ b)", "relative_intensity": 21, "raman_active": false, "kinetic_energy": "F 80%, Cu 20%", "motion": "stretches Cu–F"}, {"frequency_cm-1": 386, "symmetry": "Bg", "relative_intensity": null, "raman_active": true, "kinetic_energy": "F 80%, Cu 20%", "motion": "stretches Cu–F"}, {"frequency_cm-1": 419, "symmetry": "Bu (⊥ b)", "relative_intensity": 0, "raman_active": false, "kinetic_energy": "F 62%, Cu 38%", "motion": "stretches Cu–F"}, {"frequency_cm-1": 423, "symmetry": "Bg", "relative_intensity": null, "raman_active": true, "kinetic_energy": "F 65%, Cu 35%", "motion": "stretches Cu–F"}, {"frequency_cm-1": 423, "symmetry": "Ag", "relative_intensity": null, "raman_active": true, "kinetic_energy": "F 71%, Cu 29%", "motion": "stretches Cu–F"}, {"frequency_cm-1": 431, "symmetry": "Bg", "relative_intensity": null, "raman_active": true, "kinetic_energy": "F 67%, Cu 33%", "motion": "stretches Cu–F"}, {"frequency_cm-1": 436, "symmetry": "Bu (⊥ b)", "relative_intensity": 18, "raman_active": false, "kinetic_energy": "F 63%, Cu 37%", "motion": "stretches Cu–F"}, {"frequency_cm-1": 437, "symmetry": "Au (∥ b)", "relative_intensity": 40, "raman_active": false, "kinetic_energy": "F 86%", "motion": "stretches Cu–F"}, {"frequency_cm-1": 441, "symmetry": "Ag", "relative_intensity": null, "raman_active": true, "kinetic_energy": "F 80%, Cu 19%", "motion": "stretches Cu–F"}, {"frequency_cm-1": 444, "symmetry": "Au (∥ b)", "relative_intensity": 9, "raman_active": false, "kinetic_energy": "F 74%, Cu 26%", "motion": "stretches Cu–F"}, {"frequency_cm-1": 452, "symmetry": "Bu (⊥ b)", "relative_intensity": 94, "raman_active": false, "kinetic_energy": "F 83%, Cu 17%", "motion": "stretches Cu–F"}, {"frequency_cm-1": 455, "symmetry": "Au (∥ b)", "relative_intensity": 100, "raman_active": false, "kinetic_energy": "F 75%, Cu 25%", "motion": "stretches Cu–F"}, {"frequency_cm-1": 457, "symmetry": "Bg", "relative_intensity": null, "raman_active": true, "kinetic_energy": "F 84%, Cu 16%", "motion": "stretches Cu–F"}, {"frequency_cm-1": 462, "symmetry": "Ag", "relative_intensity": null, "raman_active": true, "kinetic_energy": "F 76%, Cu 24%", "motion": "stretches Cu–F"}, {"frequency_cm-1": 482, "symmetry": "Bg", "relative_intensity": null, "raman_active": true, "kinetic_energy": "F 77%, Cu 23%", "motion": "stretches Cu–F"}, {"frequency_cm-1": 485, "symmetry": "Ag", "relative_intensity": null, "raman_active": true, "kinetic_energy": "F 85%", "motion": "stretches Cu–F"}, {"frequency_cm-1": 489, "symmetry": "Bu (⊥ b)", "relative_intensity": 62, "raman_active": false, "kinetic_energy": "F 82%, Cu 17%", "motion": "stretches Cu–F"}, {"frequency_cm-1": 491, "symmetry": "Au (∥ b)", "relative_intensity": 0, "raman_active": false, "kinetic_energy": "F 78%, Cu 22%", "motion": "stretches Cu–F"}, {"frequency_cm-1": 500, "symmetry": "Bu (⊥ b)", "relative_intensity": 27, "raman_active": false, "kinetic_energy": "F 81%, Cu 19%", "motion": "stretches Cu–F"}, {"frequency_cm-1": 504, "symmetry": "Bg", "relative_intensity": null, "raman_active": true, "kinetic_energy": "F 84%, Cu 16%", "motion": "stretches Cu–F"}, {"frequency_cm-1": 511, "symmetry": "Ag", "relative_intensity": null, "raman_active": true, "kinetic_energy": "F 85%", "motion": "stretches Cu–F"}, {"frequency_cm-1": 511, "symmetry": "Au (∥ b)", "relative_intensity": 15, "raman_active": false, "kinetic_energy": "F 81%, Cu 19%", "motion": "stretches Cu–F"}, {"frequency_cm-1": 525, "symmetry": "Ag", "relative_intensity": null, "raman_active": true, "kinetic_energy": "F 91%", "motion": "stretches Cu–F"}, {"frequency_cm-1": 532, "symmetry": "Au (∥ b)", "relative_intensity": 2, "raman_active": false, "kinetic_energy": "F 92%", "motion": "stretches Cu–F"}, {"frequency_cm-1": 547, "symmetry": "Bu (⊥ b)", "relative_intensity": 55, "raman_active": false, "kinetic_energy": "F 79%, Cu 21%", "motion": "stretches Cu–F"}, {"frequency_cm-1": 551, "symmetry": "Bg", "relative_intensity": null, "raman_active": true, "kinetic_energy": "F 79%, Cu 21%", "motion": "stretches Cu–F"}]}, "structure": {"cell": {"a": 18.123, "b": 6.637, "c": 10.358, "beta": 117.19}, "sites": [["Ba", "8f", 0.1628, 0.1165, 0.1299], ["Cu", "4e", 0, 0.1471, 0.25], ["Cu", "8f", 0.0353, 0.3592, 0.6399], ["Cu", "8f", 0.1751, 0.3808, 0.4921], ["F", "8f", 0.0314, 0.0742, 0.6412], ["F", "8f", 0.0364, 0.3526, 0.1327], ["F", "8f", 0.0769, 0.3711, 0.8883], ["F", "8f", 0.1094, 0.1482, 0.3955], ["F", "8f", 0.1409, 0.3407, 0.6408], ["F", "8f", 0.2223, 0.3654, 0.3633], ["F", "8f", 0.2506, 0.4211, 0.1059]], "relaxed_in": "r²SCAN", "starting_structure": "a measured one from the Crystallography Open Database"}, "ground_state": {"method": "r²SCAN", "program": "dft", "energy_above_hull_meV_per_atom": 0, "magnetic_order": "antiferromagnetic"}, "notes_on_the_results": {"notes": ["The second strongest line, at 452 cm⁻¹, is 94% as strong as the strongest, so a small error could make them change places.", "The Born charges, as means over directions and each element's atoms, are 2.74 for Ba, 2.05 for Cu and −1.12 for F. A line's dipole needn't follow from the mean Born charges, since their principal values run from 1.59 to 2.33 for Cu and from −1.72 to −0.65 for F.", "The lowest vibration at Γ, at 13i cm⁻¹, is too near zero to tell whether the crystal would distort.", "The remaining notes are on the crystal's structure and ground state.", "Without a U, the gap in r²SCAN of a compound with moments on an open d shell can be several times too narrow."]}, "run_times": {"this_property": ["r²SCAN finite-difference Γ-point phonons with their ground state (42 atoms, 45 k-points, spin-polarised): 47 min on 16 vCPUs (AMD EPYC).", "r²SCAN single point with Berry-phase polarisation, 64 runs (42 atoms, 144 k-points, spin-polarised): 63 s to 8.1 min each on 16 vCPUs, summing to 3.7 h.", "HSE06 single point (42 atoms, 24 k-points, spin-polarised): 7.3 min on 16 vCPUs (Intel Xeon).", "HSE06 DFPT permittivity and Born charges with their ground state (42 atoms, 24 k-points, further k-points of its own for the field's response, spin-polarised): 61 min on 32 vCPUs (Intel Xeon).", "Together these used 106 vCPU-hours."]}}